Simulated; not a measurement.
{"formula": "WO2", "space_group": "Fm-3m", "property": "relaxed structure and formation energy", "method": {"name": "r²SCAN+U (U = 3 eV on W)", "program": "dft", "known_error": "On oxides and halides with a U in our tests, it missed measured formation enthalpies by 0.03 eV per atom and volumes by 1% on average. Its competing phases and elements may have used any of our builds. Put on one zero, their energies agreed within 0.13 meV per atom in nine of ten, but about one magnetic run in fifty ended in another state."}, "notes": ["A learned potential took the relaxation's first steps, and DFT finished it. No distortion of lower symmetry was looked for, except any that an order of spins or orbitals brings, so the crystal may be unstable against one.", "The values with spin–orbit coupling rest on a further run, with no atom moved and the spins started along c. All the others leave it out.", "The hull is built from a list of measured and predicted phases of these elements, in the same method. Most of those were relaxed by a learned potential and then loosely by DFT, which in a few left the potential's cell as it was.", "The energies of the metals with a U, and of O₂, F₂ and Cl₂, each have a shift that is fitted to measured formation enthalpies.", "The formation energy is relative to W's fitted energy and O₂'s fitted energy.", "The formation energy isn't corrected for spin–orbit coupling.", "The gap in r²SCAN+U may be too narrow, but a U on Mo or W can also open a gap in a crystal that is really a metal.", "The magnetic orders were compared without spin–orbit coupling, which is strong on W, and can change which is lowest.", "r²SCAN+U can choose the wrong magnetic order, or give one to a crystal that really has none."], "caution": "Some of these results are doubtful; see the notes after them.", "structure": {"cell": {"a": 4.956}, "sites": [["W", "4a", 0, 0, 0], ["O", "8c", 0.25, 0.25, 0.25]], "relaxed_in": "r²SCAN+U (U = 3 eV on W)", "before_relaxation": {"source": "a calculated one from the Alexandria database", "space_group": "Fm-3m", "cell": {"a": 5.056}, "sites": [["W", "4a", 0, 0, 0], ["O", "8c", 0.25, 0.25, 0.25]]}}, "values": {"formation_energy_eV_per_atom": -2.032, "energy_above_hull_meV_per_atom": 0, "band_gap_eV": 3.29, "gap_is_direct": false, "least_direct_gap_eV": 4.02, "density_g_per_cm3": 11.78, "volume_Å3_per_atom": 10.14, "magnetic_order": "ferromagnetic", "kind_of_order_is_decided_in_this_method": true, "net_moment_μB_per_formula_unit": 2.0, "band_gap_with_spin_orbit_eV": 3.25, "dimensions_of_bonding": 3, "is_polar": false, "nearest_neighbours_Å": {"W–O": 2.15}, "neighbours": {"W": "8 O at 2.15 Å [WO₈ cube]", "O": "4 W at 2.15 Å"}, "shortest_distances_of_other_pairs_Å": {"W–W": 3.5}, "lowest_mixture_of_other_formulas": [{"formula": "W17O47", "space_group": "P2/m", "share_of_atoms": 0.908, "formation_energy_eV_per_atom": -2.182, "structure_is_from": "the Materials Project"}, {"formula": "W", "share_of_atoms": 0.092}], "energy_above_that_mixture_meV_per_atom": -51}, "measured": ["Measured on WO2 (monoclinic, P21/c): density 10.82 g/cm³ (X-ray density).", "Measured on WO2 (monoclinic, P21/c): density 10.8 g/cm³ (298 K).", "Measured on WO2 (P21/c): formation enthalpy -589.5 kJ/mol (298.15 K).", "Measured on WO2 (P21/c): formation enthalpy -1.97 eV/atom (298 K).", "Measured on WO2 (P21/c): formation enthalpy -589.9 kJ/mol (298 K).", "Measured on WO2 (P21/c): volume 11.09 Å³/atom (diffraction)."], "notes_on_the_results": {"notes": ["One compound that might be among its lowest competing phases, W₈O₂₁ (from the Materials Project, space group Pbam, with 116 atoms in its primitive cell), went uncalculated, so the energy above the hull may be too low.", "Through its 8 O, W shares edges with 12 W.", "Another structure of this formula, one from the Materials Project in space group P4_2/mnm, lies 44 meV per atom above the crystal.", "The lowest calculated mixture of competing phases rests on the fitted energy of W, with which that metal's compounds are usually off by 0.1 eV for each of its atoms, and seldom by over 0.3. Alloys and other metal-rich compounds of W are left out in r²SCAN+U, and one of them might lower the mixture.", "Occupations of the d shells' natural orbitals, out of 1 for each spin, with U = 3 eV on W: W, majority 0.99 × 2, 0.31 × 3 and minority 0.27 × 3, 0.09 × 2.", "The electrons with a U may settle in several states, and this is the lowest that a search found in this cell.", "The band gap runs from the top of the valence bands at W in the majority spin to the bottom of the conduction bands at X in the other. The least direct gap within one spin lies at a point near k = (1, 0.41, 0). Here k is in the reciprocal axes of the conventional cell.", "A U works against bonds between atoms of Mo or W, and favours moments in their place. In our tests the U stretched the Mo–Mo pairs of four halides 0.6 to 0.7 Å beyond their measured lengths, which r²SCAN alone missed by 0.2 to 0.3. It stretched two other crystals' by 0.2, and left several as they were. In this crystal, atoms of Mo or W have moments, and their polyhedra share edges or faces. Not all such neighbours really bond. But if these do, their moments, their couplings and the gap may be false, and a form with shorter bonds may be more stable. An oxide may also seem much more stable than it is: of 36 with such moments, the U lowered the energy above the hull in 28, and by over 100 meV per atom in 11."]}, "run_times": {"relaxation_and_ground_state": ["The learned potential PET-MAD, first guess at the structure, which DFT may not use (3 atoms): 14 s on 4 vCPUs (AMD EPYC).", "r²SCAN+U single point, 14 runs (spin-polarised): from 5 s (3 atoms, 7×7×7 k-mesh) to 14 s (12 atoms, 432 k-points) on 4 vCPUs (AMD EPYC), summing to 96 s.", "r²SCAN+U search for the lowest filling of the orbitals, 2 runs (3 atoms, spin-polarised, light settings): 2 s (5×5×5 k-mesh) and 2 s (4×4×4 k-mesh) on 4 vCPUs (AMD EPYC).", "r²SCAN+U relaxation (3 atoms, 7×7×7 k-mesh, spin-polarised, 5 steps): 7 s on 4 vCPUs (AMD EPYC).", "r²SCAN+U relaxation (6 atoms, 784 k-points, spin-polarised, 4 steps): 7 s on 16 vCPUs (AMD EPYC).", "r²SCAN+U single point (3 atoms, 6×6×6 k-mesh, light settings): 1 s on 4 vCPUs (AMD EPYC).", "r²SCAN+U single point with band energies, 4 runs (3 atoms, spin-polarised): from 6 s (12×12×12 k-mesh, bands at 15 k-points) to 7 s (12×12×12 k-mesh, bands at 10 k-points) on 4 vCPUs (AMD EPYC), summing to 26 s.", "r²SCAN+U+SOC single point with band energies (3 atoms, 6×6×6 k-mesh, bands at 13 k-points): 7 s on 4 vCPUs (AMD EPYC).", "Together these used 12 vCPU-minutes."]}}